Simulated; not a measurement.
{"material": "amorphous Ta₅₈Nb₃₄Ti₈ oxide", "family": "optical oxide films and glasses", "design": {"base": "Ta", "second": "Ti", "second_percent": 8, "third": "Nb", "third_percent": 34, "fourth": null, "fourth_percent": 0}, "nominal_atomic_percent": {"Nb": 9.83, "O": 71.1, "Ta": 16.76, "Ti": 2.31}, "method": "One cell of this glass, which learned potentials quenched from the melt and DFT then relaxed. One cell's values scatter about the glass's. Springs kept the hot anions from pairing. So fast a quench leaves more disorder than a real glass has, and the composition may really crystallise or unmix. VASP then calculated the cells in r²SCAN+rVV10 at one k-point, without spin. A cell counts as relaxed if no force is over 0.15 eV/Å. A learned potential proposes how the ions follow a strain or a field, and directions in which it slides are pinned. That can leave one cell's modulus a fifth too high. The moduli are Voigt's averages, an upper bound. Neighbours are counted within 1.32 times the cation's usual distance to its three nearest anions, and their means are over the cations. The mean bond length averages each kind of bond's median. The formation energy is from the elements' crystals and molecules, whose runs had their own cutoff and k-meshes, with no correction. The electrons' responses are plain r²SCAN's. The spectrum is of independent electrons on a finer mesh, with the empty bands raised by HSE06's shift. Tauc's line is fitted where α is 30,000 to 200,000 per cm, and no gap is given where it ends well below the cells' lowest transitions. The index is at 633 nm, from ε∞ in a finite field, with that spectrum's dispersion.", "check_against_measurements": {"summary": "Against measurements on dense films and bulk glasses of oxides and oxynitrides, this method's mean error, and its root-mean-square error in a change, were: density 1% low and 5% (45 cases); Young's modulus 18% low and 21% (29 cases); index 1% high and 3% (34 cases); dielectric constant κ 3% low and 37% (76 cases); Tauc gap 13% low and 23% (31 cases, and 1 with no value). Over amorphous materials of all sorts, they were 1% high and 2% for 50 bond lengths, and 1% high and 13% for 53 coordination numbers. No formation energy or thermal conductivity was compared.", "properties": {"density": {"bar": "met", "least_change_taken_as_resolved": "12%"}, "Young's modulus": {"bar": "missed, with an error in a change of 21% (23% among films), against a bar of 11% and 64% for predicting no change", "least_change_taken_as_resolved": "26%"}, "refractive index": {"bar": "missed, with an error in a change of 4.1% among films, against a bar of 3.5% and 19% for predicting no change", "least_change_taken_as_resolved": "7%"}, "dielectric constant κ": {"bar": "missed, with an error in a change of 37% (45% among films), against a bar of 15% and 90% for predicting no change", "least_change_taken_as_resolved": "57%"}, "Tauc gap": {"bar": "missed, with an error in a change of 23%, against a bar of 9% and 39% for predicting no change", "least_change_taken_as_resolved": "26%"}, "mean bond length": {"bar": "missed, with an error in a change of 2.7% among films, against a bar of 2% and 22% for predicting no change", "least_change_taken_as_resolved": "4%"}, "mean coordination number": {"bar": "missed, with an error in a change of 13% (15% among films), against a bar of 10% and 69% for predicting no change", "least_change_taken_as_resolved": "17%"}}}, "atoms_in_the_cell": {"Nb": 9, "O": 71, "Ta": 17, "Ti": 3}, "density_g_per_cm3": 6.259, "youngs_modulus_gpa": 91.055, "mean_coordination": 5.828, "mean_bond_length_angstrom": 1.963, "formation_energy_ev_per_atom": -2.982, "static_dielectric_constant": 20.871, "refractive_index": 2.176, "tauc_gap_ev": 4.154, "bulk_modulus_gpa": 71.091, "shear_modulus_gpa": 35.388, "electronic_dielectric_constant": 4.51, "hse06_gap_between_levels_at_gamma_ev": 4.279, "failures": [], "structure_from_the_learned_potential": {"cubic_cell_side_angstrom": 11.204, "positions_angstrom": {"Nb": [[6.689, 2.879, 10.955], [0.807, 9.439, 8.282], [8.932, 7.842, 0.092], [8.457, 9.197, 8.375], [7.532, 3.892, 4.095], [6.176, 0.419, 9.015], [7.889, 6.538, 5.86], [3.191, 10.716, 9.992], [8.952, 0.124, 5.361]], "O": [[9.157, 5.727, 10.957], [2.473, 0.764, 11.146], [4.452, 5.312, 8.272], [9.645, 5.968, 7.287], [1.29, 5.938, 7.371], [1.971, 8.553, 1.693], [5.155, 10.626, 5.703], [10.336, 1.596, 6.054], [7.572, 7.566, 4.24], [10.837, 1.379, 8.577], [6.206, 4.861, 10.968], [3.917, 9.439, 11.146], [7.911, 8.119, 6.933], [2.056, 8.472, 7.306], [3.418, 3.785, 3.863], [6.73, 9.851, 8.929], [5.456, 2.824, 9.308], [2.741, 9.502, 4.542], [0.103, 8.48, 3.348], [9.363, 9.175, 1.907], [1.211, 6.815, 4.848], [0.133, 10.437, 6.809], [6.216, 5.387, 4.839], [2.942, 3.267, 1.309], [8.398, 3.319, 0.515], [4.62, 7.115, 0.511], [8.756, 9.421, 10.414], [7.103, 5.609, 7.45], [7.3, 7.474, 1.018], [7.215, 0.179, 4.705], [7.617, 3.917, 9.042], [10.307, 4.23, 9.086], [0.576, 2.436, 2.637], [3.006, 1.107, 2.472], [2.576, 0.1, 6.222], [8.727, 10.691, 7.263], [8.265, 7.246, 9.407], [1.704, 11.179, 8.625], [5.392, 3.199, 6.414], [4.168, 10.334, 8.243], [3.469, 5.513, 5.948], [7.732, 2.461, 5.314], [9.723, 0.977, 3.765], [5.595, 2.473, 1.146], [4.803, 0.539, 10.238], [1.799, 4.269, 9.918], [1.258, 1.55, 4.93], [10.375, 8.622, 8.522], [8.635, 4.906, 5.236], [9.464, 6.565, 2.29], [0.549, 2.474, 11.18], [3.001, 7.042, 9.432], [11.152, 4.628, 1.366], [4.201, 1.287, 4.393], [3.516, 6.977, 3.638], [7.42, 1.258, 10.133], [2.2, 6.129, 0.773], [1.578, 2.667, 7.741], [5.921, 2.787, 3.721], [6.266, 1.051, 7.263], [4.92, 5.163, 2.393], [9.855, 7.074, 5.15], [10.897, 8.02, 0.293], [0.052, 11.025, 0.673], [4.34, 7.874, 6.721], [1.727, 9.182, 10.085], [1.144, 10.923, 2.847], [9.33, 3.549, 3.182], [7.441, 4.987, 2.336], [0.031, 4.166, 5.209], [9.328, 9.696, 4.682]], "Ta": [[0.878, 1.047, 6.945], [10.773, 2.466, 4.212], [3.147, 6.585, 7.54], [0.044, 5.86, 5.957], [0.407, 2.91, 9.276], [6.011, 6.026, 1.152], [4.317, 5.374, 4.288], [1.285, 1.14, 1.37], [2.923, 7.754, 11.163], [1.666, 4.364, 0.547], [3.808, 9.74, 6.485], [9.287, 4.747, 1.484], [8.774, 5.406, 8.909], [5.819, 4.106, 7.964], [0.139, 9.349, 1.568], [5.877, 1.422, 5.38], [9.289, 8.049, 3.532]], "Ti": [[2.463, 0.285, 4.185], [4.209, 2.583, 2.69], [2.028, 8.038, 3.661]]}}, "structure_relaxed_by_dft": {"cubic_cell_side_angstrom": 11.127, "positions_angstrom": {"Nb": [[6.722, 2.84, 10.907], [0.78, 9.341, 8.178], [8.866, 7.823, 0.077], [8.363, 9.179, 8.313], [7.494, 3.862, 4.085], [6.116, 0.438, 8.992], [7.785, 6.515, 5.826], [3.151, 10.637, 9.899], [8.861, 0.234, 5.309]], "O": [[9.105, 5.71, 10.891], [2.398, 0.866, 10.908], [4.379, 5.213, 8.255], [9.542, 5.969, 7.258], [1.214, 5.907, 7.373], [1.936, 8.474, 1.697], [5.15, 10.518, 5.653], [10.291, 1.643, 5.997], [7.468, 7.536, 4.198], [10.767, 1.384, 8.502], [6.149, 4.811, 10.888], [3.834, 9.412, 0.019], [7.791, 8.079, 6.877], [2.052, 8.39, 7.201], [3.353, 3.693, 3.795], [6.644, 9.774, 8.903], [5.435, 2.7, 9.246], [2.775, 9.417, 4.493], [0.087, 8.466, 3.352], [9.282, 9.164, 1.888], [1.177, 6.775, 4.831], [0.109, 10.359, 6.723], [6.166, 5.342, 4.832], [2.953, 3.172, 1.261], [8.39, 3.304, 0.542], [4.604, 7.081, 0.487], [8.714, 9.422, 10.324], [7.036, 5.548, 7.437], [7.261, 7.449, 1.044], [7.144, 0.18, 4.563], [7.566, 3.845, 9.011], [10.229, 4.222, 9.014], [0.639, 2.442, 2.591], [3.047, 0.988, 2.364], [2.579, 0.065, 6.165], [8.639, 10.676, 7.224], [8.151, 7.226, 9.363], [1.677, 11.079, 8.521], [5.377, 3.175, 6.348], [4.144, 10.278, 8.189], [3.389, 5.413, 5.917], [7.76, 2.379, 5.29], [9.685, 0.967, 3.703], [5.603, 2.43, 1.173], [4.791, 0.474, 10.258], [1.815, 4.272, 9.832], [1.286, 1.521, 4.873], [10.263, 8.545, 8.425], [8.594, 4.88, 5.229], [9.412, 6.546, 2.324], [0.507, 2.532, 11.116], [2.968, 7.005, 9.37], [11.125, 4.666, 1.419], [4.17, 1.241, 4.324], [3.47, 6.883, 3.63], [7.415, 1.206, 10.1], [2.227, 6.071, 0.809], [1.607, 2.66, 7.659], [5.881, 2.796, 3.736], [6.217, 1.015, 7.204], [4.874, 5.122, 2.373], [9.751, 7.077, 5.141], [10.808, 7.962, 0.291], [0.06, 10.982, 0.622], [4.347, 7.766, 6.705], [1.688, 9.118, 9.999], [1.133, 10.842, 2.802], [9.3, 3.537, 3.174], [7.392, 4.943, 2.352], [0.072, 4.139, 5.165], [9.221, 9.685, 4.667]], "Ta": [[0.911, 1.039, 6.884], [10.741, 2.47, 4.17], [3.1, 6.495, 7.503], [11.125, 5.828, 5.932], [0.417, 2.919, 9.199], [5.98, 5.992, 1.148], [4.261, 5.266, 4.264], [1.318, 1.149, 1.322], [2.887, 7.71, 11.109], [1.677, 4.313, 0.546], [3.805, 9.619, 6.428], [9.268, 4.773, 1.513], [8.676, 5.385, 8.869], [5.772, 4.04, 7.935], [0.115, 9.329, 1.566], [5.841, 1.373, 5.34], [9.197, 8.073, 3.55]], "Ti": [[2.475, 0.248, 4.132], [4.202, 2.507, 2.632], [2.0, 7.968, 3.632]]}}, "run_times": ["melt and quench on the learned potential PET-MAD-S 1.6 (with VASP's single points, to correct its pressure), 6 runs (97 to 104 atoms): 3,975 to 5,383 s each on 4 vCPUs (Intel Xeon).", "r²SCAN+rVV10 relaxation in VASP, 6 runs (97 to 104 atoms): 926 to 2,372 s each on 16 vCPUs (AMD EPYC, Intel Xeon).", "r²SCAN response to a field in VASP, 4 runs (97 to 104 atoms): 1,418 to 3,994 s each on 16 vCPUs (AMD EPYC, Intel Xeon).", "r²SCAN response to a field in VASP (again, by damped steps, as the Born charges had missed their sum rule), 3 runs (97 to 104 atoms): 3,453 to 7,406 s each on 16 vCPUs (AMD EPYC, Intel Xeon).", "r²SCAN+rVV10 force constants in VASP, 4 runs (97 to 104 atoms): 690 to 1,052 s each on 16 vCPUs (AMD EPYC, Intel Xeon).", "r²SCAN+rVV10 elastic constants in VASP, 6 runs (97 to 104 atoms): 886 to 2,467 s each on 16 vCPUs (AMD EPYC, Intel Xeon).", "HSE06 levels in VASP, 4 runs (97 to 104 atoms): 327 to 375 s each on 16 vCPUs (AMD EPYC, Intel Xeon).", "r²SCAN optical spectrum in VASP, 4 runs (97 to 104 atoms): 496 to 1,027 s each on 16 vCPUs (AMD EPYC, Intel Xeon)."]}